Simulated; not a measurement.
{"formula": "Zr4GaC2", "space_group": "Cmcm", "property": "electric field gradients and quadrupole couplings", "method": {"name": "r²SCAN", "program": "dft", "known_error": "In our tests on 74 crystals, 83 quadrupole couplings of various elements lay typically 10% from the measured ones, and within 25% four times in five, though small ones can be far off."}, "notes": ["The gradients are for atoms at rest. Vzz is the tensor's principal value of largest size. A coupling is the size of eQVzz/h, for the isotope's tabulated quadrupole moment Q (Stone, IAEA, INDC(NDS)-0833, 2021). A site's number counts its element's sites in the structure's order."], "caution": "Some of these results are doubtful; see the notes after them.", "structure": {"cell": {"a": 3.424, "b": 11.355, "c": 11.876}, "sites": [["Zr", "4a", 0, 0, 0], ["Zr", "4c", 0, 0.4239, 0.25], ["Zr", "8f", 0, 0.2621, 0.6068], ["Ga", "4c", 0, 0.1102, 0.25], ["C", "8f", 0, 0.3637, 0.0601]], "relaxed_in": "r²SCAN", "starting_structure": "a calculated one from the Alexandria database"}, "values": {"sites": {"Zr1": {"Vzz_1e21_V_per_m2": 13.0, "asymmetry": 0.19, "isotope": "91Zr", "quadrupole_coupling_size_MHz": 55.5, "highest_NQR_line_MHz": 16.5}, "Zr2": {"Vzz_1e21_V_per_m2": 9.33, "asymmetry": 0.77, "isotope": "91Zr", "quadrupole_coupling_size_MHz": 39.7, "highest_NQR_line_MHz": 10.9}, "Zr3": {"Vzz_1e21_V_per_m2": 2.84, "asymmetry": 0.75, "isotope": "91Zr", "quadrupole_coupling_size_MHz": 12.1, "highest_NQR_line_MHz": 3.33}, "Ga": {"Vzz_1e21_V_per_m2": 3.64, "asymmetry": 0.12, "Vzz_axis": "along a", "isotope": "69Ga", "quadrupole_coupling_size_MHz": 15.0, "highest_NQR_line_MHz": 7.53}, "C": {"Vzz_1e21_V_per_m2": 0.32, "asymmetry": 0.87}}}, "ground_state": {"method": "r²SCAN", "program": "dft", "energy_above_hull_meV_per_atom": 30, "magnetic_order": "none"}, "notes_on_the_results": {"notes": ["By Löwdin's projections, Ga's p orbital along the axis of Vzz holds 0.81 electrons, and the two across it 0.94 each on average. These counts move charge from anions to cations, so they compare only between sites with like neighbours, and to about 0.03 electron. In our tests an imbalance of under 0.2 electron followed the gradient poorly.", "At Zr1, Zr2, Zr3 and C, a coarser mesh of k-points may change the gradient by up to a quarter, or by 0.04 × 10²¹ V/m² where it is small.", "Where the asymmetry is near 1, Vzz's sign and axis say little."]}, "run_times": {"this_property": ["r²SCAN single point with electric field gradients, 2 runs (14 atoms): 10 s (450 k-points) and 14 s (900 k-points) on 16 vCPUs (AMD EPYC).", "r²SCAN single point (14 atoms, 450 k-points): 12 s on 16 vCPUs (AMD EPYC).", "Together these used 9.6 vCPU-minutes."]}}